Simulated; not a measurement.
{"formula": "Zn3Ga2Se6", "space_group": "R3", "property": "electronic permittivity and Born charges", "method": {"name": "HSE06 perturbation theory, with the ions held, on the structure from r²SCAN", "program": "dft", "known_error": "In our tests of HSE06 on 19 crystals without moments, the electronic permittivity was typically 2% from the measured one, and at worst 35% too low."}, "notes": ["The indices and the reflectance, at normal incidence, hold well below the gap and above the vibrations, and the polarisability is by Clausius and Mossotti's relation. A single permittivity is a mean over directions, and the single index and the reflectance follow from the mean electronic permittivity. The principal indices are listed lowest first, and the birefringence is their spread.", "Tensors have x along a and y in the plane of a and b, and a Born tensor is that of the atom at its site's listed position, with a row for each direction of the field. An element's sites are numbered in the structure's order.", "The structure's stability wasn't tested in HSE06.", "The remaining notes are on the crystal's structure and ground state.", "The gap in r²SCAN is typically 20 to 30% too narrow, by our tests."], "caution": "Some of these results are doubtful; see the notes after them.", "structure": {"cell": {"a": 6.867, "c": 19.353}, "sites": [["Zn", "9b", 0.0062, 0.315, 0], ["Ga", "3a", 0, 0, 0.1646], ["Ga", "3a", 0, 0, 0.5009], ["Se", "3a", 0, 0, 0.2908], ["Se", "3a", 0, 0, 0.6273], ["Se", "3a", 0, 0, 0.9475], ["Se", "9b", 0.0045, 0.3365, 0.4604]], "relaxed_in": "r²SCAN", "starting_structure": "a calculated one, made by putting other elements into a structure from the Materials Project or the Crystallography Open Database and relaxing it with the learned potential PET-OMat"}, "values": {"electronic_permittivity": 6.17, "refractive_index": 2.48, "principal_refractive_indices": [2.471, 2.471, 2.508], "birefringence": 0.036, "reflectance_below_the_gap": 0.181, "electronic_polarisability_Å3_per_formula_unit": 39.8, "electronic_permittivity_tensor": [[6.11, 0, 0], [0, 6.11, 0], [0, 0, 6.29]], "born_charges_e": [{"site": "Zn", "mean": 2.01, "tensor": [[1.99, -0.03, 0.3], [-0.05, 1.96, 0.04], [0.2, -0.26, 2.1]]}, {"site": "Ga1", "mean": 2.63, "tensor": [[2.58, 0.6, 0], [-0.6, 2.58, 0], [0, 0, 2.72]]}, {"site": "Ga2", "mean": 2.63, "tensor": [[2.59, -0.6, 0], [0.6, 2.59, 0], [0, 0, 2.72]]}, {"site": "Se1", "mean": -2.04, "tensor": [[-1.9, -0.01, 0], [0.01, -1.9, 0], [0, 0, -2.34]]}, {"site": "Se2", "mean": -2.09, "tensor": [[-1.99, 0.04, 0], [-0.04, -1.99, 0], [0, 0, -2.3]]}, {"site": "Se3", "mean": -1.73, "tensor": [[-1.99, -0.05, 0], [0.05, -1.99, 0], [0, 0, -1.22]]}, {"site": "Se4", "mean": -1.81, "tensor": [[-2.06, 0.57, 0.12], [0.57, -1.42, 0.39], [0.2, 0.37, -1.96]]}]}, "ground_state": {"method": "r²SCAN", "program": "dft", "energy_above_hull_meV_per_atom": 23, "magnetic_order": "none"}, "notes_on_the_results": {"notes": ["Those differ slightly, which adds to the error of any difference between the runs, and can by itself fail a check.", "The field's first k-mesh was too coarse, so HSE06's response is from a finer one."]}, "run_times": {"this_property": ["HSE06 single point (11 atoms, 16 k-points): 20 s on 16 vCPUs (AMD EPYC).", "HSE06 DFPT permittivity and Born charges with their ground state (11 atoms, 16 k-points): 8.5 min on 16 vCPUs (AMD EPYC).", "r²SCAN DFPT permittivity and Born charges with their ground state (11 atoms, 16 k-points): 2.2 min on 4 vCPUs (AMD EPYC).", "r²SCAN DFPT permittivity and Born charges with their ground state (11 atoms, 4×4×4 k-mesh, further k-points of its own for the field's response): 52 s on 16 vCPUs (AMD EPYC).", "HSE06 DFPT permittivity and Born charges with their ground state (11 atoms, 4×4×4 k-mesh, further k-points of its own for the field's response): 4.4 min on 32 vCPUs (AMD EPYC).", "Together these used 5.1 vCPU-hours."]}}